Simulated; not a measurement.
{"series": "dissociative adsorption, as the cover of the other sites changes (reaction: AsH₃(g) → AsH₂* + H*; crystal: Si; face: (001)-2×1; at the two atoms of one dimer (bare Si and bare Ge))", "what_changes": "the cover of the other sites", "about": "These values are gathered from the members' own records, and the series may have further members that aren't given here. A pair of members is compared in the methods that have both. The methods disagree on it if two put it in opposite orders, each by more than any stated margin, and it's otherwise too close to tell if one is within that margin. Signs are counted likewise. A percentage is null where the mean size is within the margin. Agreement between methods doesn't show that they're right.", "quantities": [{"quantity": "the barrier from the lowest earlier minimum on the surface to the saddle, in eV", "methods_and_checks": [{"for": ["H"], "about": "Plane-wave PAW DFT on slabs in the DFT code, with no zero-point terms. A learned potential proposed the structures, r²SCAN+rVV10 converged them, and any other method is a single point on those. This sort of step missed our check against measurements. Against 3 measured activation energies of hydrides' and HCl's sticking on Si(001) and Ge(001), with zero-point terms added and the lowest of our mechanisms for each, r²SCAN+rVV10 was off by 0.33 eV on average (98% of their mean size), and too low in each. On the same structures the error was 0.26 eV (77%) in HSE06-D3(BJ), 0.21 eV (62%) in rev-vdW-DF2, 0.19 eV (57%) in RPBE. An apparent activation energy of sticking is only a rough measure of the saddle's energy from the gas. RPBE has no dispersion term, so can put a state that dispersion binds, as it does a large adsorbed molecule, far too high. The methods' agreement is therefore also counted without it. A value “on a cluster” is a hybrid's on the slab, corrected to the named method on a cluster that is cut from it, and so isn't independent of that hybrid's."}, {"for": ["none"], "about": "Plane-wave PAW DFT on slabs in the DFT code, with no zero-point terms. A learned potential proposed the structures, r²SCAN+rVV10 converged them, and any other method is a single point on those. This sort of step missed our check against measurements. Against 3 measured activation energies of hydrides' and HCl's sticking on Si(001) and Ge(001), with zero-point terms added and the lowest of our mechanisms for each, r²SCAN+rVV10 was off by 0.33 eV on average (98% of their mean size), and too low in each. On the same structures the error was 0.26 eV (77%) in HSE06-D3(BJ), 0.21 eV (62%) in rev-vdW-DF2, 0.19 eV (57%) in RPBE. An apparent activation energy of sticking is only a rough measure of the saddle's energy from the gas. RPBE has no dispersion term, so can put a state that dispersion binds, as it does a large adsorbed molecule, far too high. The methods' agreement is therefore also counted without it."}], "members": [{"member": "H", "note": "Its reaction energy is for the product in which AsH₂ goes to the Ge atom and H to the Si atom, and its other values are for a path on which AsH₂ goes to the Si atom and H to the Ge atom.", "r²SCAN+rVV10": 0.57, "CCSD(T) on a cluster": 0.71, "HSE06-D3(BJ)": 0.64, "rev-vdW-DF2": 0.58, "RPBE": 0.58, "ωB97M-V": 0.83}, {"member": "none", "note": "Its own record lists a doubt. Its reaction energy is for the product in which AsH₂ goes to the Ge atom and H to the Si atom, and its other values are for a path on which AsH₂ goes to the Si atom and H to the Ge atom.", "r²SCAN+rVV10": 0.72, "HSE06-D3(BJ)": 0.82, "rev-vdW-DF2": 0.72, "RPBE": 0.7}], "agreement": {"margin": 0.03, "all methods but CCSD(T) on a cluster and RPBE": {"on_each_member's_sign": {"agree": 2, "disagree": 0}, "on_each_pair's_order": {"agree": 1, "disagree": 0}}, "all methods": {"on_each_member's_sign": {"agree": 2, "disagree": 0}, "on_each_pair's_order": {"agree": 1, "disagree": 0}}, "HSE06-D3(BJ) against r²SCAN+rVV10": {"on_each_member's_sign": {"agree": 2, "disagree": 0}, "on_each_pair's_order": {"agree": 1, "disagree": 0}, "mean_difference": 0.085, "mean_absolute_difference_as_percent_of_the_mean_size": 13.2, "mean_absolute_difference_in_changes_between_members_as_percent_of_their_mean_size": 20.0}, "rev-vdW-DF2 against r²SCAN+rVV10": {"on_each_member's_sign": {"agree": 2, "disagree": 0}, "on_each_pair's_order": {"agree": 1, "disagree": 0}, "mean_difference": 0.005, "mean_absolute_difference_as_percent_of_the_mean_size": 0.8, "mean_absolute_difference_in_changes_between_members_as_percent_of_their_mean_size": 6.7}, "RPBE against r²SCAN+rVV10": {"on_each_member's_sign": {"agree": 2, "disagree": 0}, "on_each_pair's_order": {"agree": 1, "disagree": 0}, "mean_difference": -0.005, "mean_absolute_difference_as_percent_of_the_mean_size": 2.3, "mean_absolute_difference_in_changes_between_members_as_percent_of_their_mean_size": 20.0}}}, {"quantity": "the largest rise on the whole way from the reactants to the products, any desorption included, in eV", "methods_and_checks": [{"for": ["H"], "about": "Plane-wave PAW DFT on slabs in the DFT code, with no zero-point terms. A learned potential proposed the structures, r²SCAN+rVV10 converged them, and any other method is a single point on those. This sort of step missed our check against measurements. Against 3 measured activation energies of hydrides' and HCl's sticking on Si(001) and Ge(001), with zero-point terms added and the lowest of our mechanisms for each, r²SCAN+rVV10 was off by 0.33 eV on average (98% of their mean size), and too low in each. On the same structures the error was 0.26 eV (77%) in HSE06-D3(BJ), 0.21 eV (62%) in rev-vdW-DF2, 0.19 eV (57%) in RPBE. An apparent activation energy of sticking is only a rough measure of the saddle's energy from the gas. RPBE has no dispersion term, so can put a state that dispersion binds, as it does a large adsorbed molecule, far too high. The methods' agreement is therefore also counted without it. A value “on a cluster” is a hybrid's on the slab, corrected to the named method on a cluster that is cut from it, and so isn't independent of that hybrid's."}, {"for": ["none"], "about": "Plane-wave PAW DFT on slabs in the DFT code, with no zero-point terms. A learned potential proposed the structures, r²SCAN+rVV10 converged them, and any other method is a single point on those. This sort of step missed our check against measurements. Against 3 measured activation energies of hydrides' and HCl's sticking on Si(001) and Ge(001), with zero-point terms added and the lowest of our mechanisms for each, r²SCAN+rVV10 was off by 0.33 eV on average (98% of their mean size), and too low in each. On the same structures the error was 0.26 eV (77%) in HSE06-D3(BJ), 0.21 eV (62%) in rev-vdW-DF2, 0.19 eV (57%) in RPBE. An apparent activation energy of sticking is only a rough measure of the saddle's energy from the gas. RPBE has no dispersion term, so can put a state that dispersion binds, as it does a large adsorbed molecule, far too high. The methods' agreement is therefore also counted without it."}], "members": [{"member": "H", "note": "Its reaction energy is for the product in which AsH₂ goes to the Ge atom and H to the Si atom, and its other values are for a path on which AsH₂ goes to the Si atom and H to the Ge atom.", "r²SCAN+rVV10": 0.57, "CCSD(T) on a cluster": 0.71, "HSE06-D3(BJ)": 0.64, "rev-vdW-DF2": 0.58, "RPBE": 0.58, "ωB97M-V": 0.83}, {"member": "none", "note": "Its own record lists a doubt. Its reaction energy is for the product in which AsH₂ goes to the Ge atom and H to the Si atom, and its other values are for a path on which AsH₂ goes to the Si atom and H to the Ge atom.", "r²SCAN+rVV10": 0.72, "HSE06-D3(BJ)": 0.82, "rev-vdW-DF2": 0.72, "RPBE": 0.7}], "agreement": {"margin": 0.03, "all methods but CCSD(T) on a cluster and RPBE": {"on_each_member's_sign": {"agree": 2, "disagree": 0}, "on_each_pair's_order": {"agree": 1, "disagree": 0}}, "all methods": {"on_each_member's_sign": {"agree": 2, "disagree": 0}, "on_each_pair's_order": {"agree": 1, "disagree": 0}}, "HSE06-D3(BJ) against r²SCAN+rVV10": {"on_each_member's_sign": {"agree": 2, "disagree": 0}, "on_each_pair's_order": {"agree": 1, "disagree": 0}, "mean_difference": 0.085, "mean_absolute_difference_as_percent_of_the_mean_size": 13.2, "mean_absolute_difference_in_changes_between_members_as_percent_of_their_mean_size": 20.0}, "rev-vdW-DF2 against r²SCAN+rVV10": {"on_each_member's_sign": {"agree": 2, "disagree": 0}, "on_each_pair's_order": {"agree": 1, "disagree": 0}, "mean_difference": 0.005, "mean_absolute_difference_as_percent_of_the_mean_size": 0.8, "mean_absolute_difference_in_changes_between_members_as_percent_of_their_mean_size": 6.7}, "RPBE against r²SCAN+rVV10": {"on_each_member's_sign": {"agree": 2, "disagree": 0}, "on_each_pair's_order": {"agree": 1, "disagree": 0}, "mean_difference": -0.005, "mean_absolute_difference_as_percent_of_the_mean_size": 2.3, "mean_absolute_difference_in_changes_between_members_as_percent_of_their_mean_size": 20.0}}}, {"quantity": "the saddle's energy from the gas, in eV", "methods_and_checks": [{"for": ["H"], "about": "Plane-wave PAW DFT on slabs in the DFT code, with no zero-point terms. A learned potential proposed the structures, r²SCAN+rVV10 converged them, and any other method is a single point on those. This sort of step missed our check against measurements. Against 3 measured activation energies of hydrides' and HCl's sticking on Si(001) and Ge(001), with zero-point terms added and the lowest of our mechanisms for each, r²SCAN+rVV10 was off by 0.33 eV on average (98% of their mean size), and too low in each. On the same structures the error was 0.26 eV (77%) in HSE06-D3(BJ), 0.21 eV (62%) in rev-vdW-DF2, 0.19 eV (57%) in RPBE. An apparent activation energy of sticking is only a rough measure of the saddle's energy from the gas. RPBE has no dispersion term, so can put a state that dispersion binds, as it does a large adsorbed molecule, far too high. The methods' agreement is therefore also counted without it. A value “on a cluster” is a hybrid's on the slab, corrected to the named method on a cluster that is cut from it, and so isn't independent of that hybrid's."}, {"for": ["none"], "about": "Plane-wave PAW DFT on slabs in the DFT code, with no zero-point terms. A learned potential proposed the structures, r²SCAN+rVV10 converged them, and any other method is a single point on those. This sort of step missed our check against measurements. Against 3 measured activation energies of hydrides' and HCl's sticking on Si(001) and Ge(001), with zero-point terms added and the lowest of our mechanisms for each, r²SCAN+rVV10 was off by 0.33 eV on average (98% of their mean size), and too low in each. On the same structures the error was 0.26 eV (77%) in HSE06-D3(BJ), 0.21 eV (62%) in rev-vdW-DF2, 0.19 eV (57%) in RPBE. An apparent activation energy of sticking is only a rough measure of the saddle's energy from the gas. RPBE has no dispersion term, so can put a state that dispersion binds, as it does a large adsorbed molecule, far too high. The methods' agreement is therefore also counted without it."}], "members": [{"member": "H", "note": "Its reaction energy is for the product in which AsH₂ goes to the Ge atom and H to the Si atom, and its other values are for a path on which AsH₂ goes to the Si atom and H to the Ge atom.", "r²SCAN+rVV10": -0.32, "CCSD(T) on a cluster": -0.18, "HSE06-D3(BJ)": -0.43, "rev-vdW-DF2": -0.19, "RPBE": 0.22, "ωB97M-V": -0.11}, {"member": "none", "note": "Its own record lists a doubt. Its reaction energy is for the product in which AsH₂ goes to the Ge atom and H to the Si atom, and its other values are for a path on which AsH₂ goes to the Si atom and H to the Ge atom.", "r²SCAN+rVV10": -0.36, "HSE06-D3(BJ)": -0.43, "rev-vdW-DF2": -0.19, "RPBE": 0.23}], "agreement": {"margin": 0.03, "all methods but CCSD(T) on a cluster and RPBE": {"on_each_member's_sign": {"agree": 2, "disagree": 0}, "on_each_pair's_order": {"agree": 0, "disagree": 0, "too_close_to_tell": 1}}, "all methods": {"on_each_member's_sign": {"agree": 0, "disagree": 2}, "on_each_pair's_order": {"agree": 0, "disagree": 0, "too_close_to_tell": 1}}, "HSE06-D3(BJ) against r²SCAN+rVV10": {"on_each_member's_sign": {"agree": 2, "disagree": 0}, "on_each_pair's_order": {"agree": 0, "disagree": 0, "too_close_to_tell": 1}, "mean_difference": -0.09, "mean_absolute_difference_as_percent_of_the_mean_size": 26.5, "mean_absolute_difference_in_changes_between_members_as_percent_of_their_mean_size": 100.0}, "rev-vdW-DF2 against r²SCAN+rVV10": {"on_each_member's_sign": {"agree": 2, "disagree": 0}, "on_each_pair's_order": {"agree": 0, "disagree": 0, "too_close_to_tell": 1}, "mean_difference": 0.15, "mean_absolute_difference_as_percent_of_the_mean_size": 44.1, "mean_absolute_difference_in_changes_between_members_as_percent_of_their_mean_size": 100.0}, "RPBE against r²SCAN+rVV10": {"on_each_member's_sign": {"agree": 0, "disagree": 2}, "on_each_pair's_order": {"agree": 0, "disagree": 0, "too_close_to_tell": 1}, "mean_difference": 0.565, "mean_absolute_difference_as_percent_of_the_mean_size": 166.2, "mean_absolute_difference_in_changes_between_members_as_percent_of_their_mean_size": 125.0}}}, {"quantity": "the adsorption energy, in eV", "methods_and_checks": [{"for": ["H"], "about": "Plane-wave PAW DFT on slabs in the DFT code, with no zero-point terms. A learned potential proposed the structures, r²SCAN+rVV10 converged them, and any other method is a single point on those. This sort of step missed our check against measurements. Against 3 measured activation energies of hydrides' and HCl's sticking on Si(001) and Ge(001), with zero-point terms added and the lowest of our mechanisms for each, r²SCAN+rVV10 was off by 0.33 eV on average (98% of their mean size), and too low in each. On the same structures the error was 0.26 eV (77%) in HSE06-D3(BJ), 0.21 eV (62%) in rev-vdW-DF2, 0.19 eV (57%) in RPBE. An apparent activation energy of sticking is only a rough measure of the saddle's energy from the gas. RPBE has no dispersion term, so can put a state that dispersion binds, as it does a large adsorbed molecule, far too high. The methods' agreement is therefore also counted without it. A value “on a cluster” is a hybrid's on the slab, corrected to the named method on a cluster that is cut from it, and so isn't independent of that hybrid's."}, {"for": ["none"], "about": "Plane-wave PAW DFT on slabs in the DFT code, with no zero-point terms. A learned potential proposed the structures, r²SCAN+rVV10 converged them, and any other method is a single point on those. This sort of step missed our check against measurements. Against 3 measured activation energies of hydrides' and HCl's sticking on Si(001) and Ge(001), with zero-point terms added and the lowest of our mechanisms for each, r²SCAN+rVV10 was off by 0.33 eV on average (98% of their mean size), and too low in each. On the same structures the error was 0.26 eV (77%) in HSE06-D3(BJ), 0.21 eV (62%) in rev-vdW-DF2, 0.19 eV (57%) in RPBE. An apparent activation energy of sticking is only a rough measure of the saddle's energy from the gas. RPBE has no dispersion term, so can put a state that dispersion binds, as it does a large adsorbed molecule, far too high. The methods' agreement is therefore also counted without it."}], "members": [{"member": "H", "note": "Its reaction energy is for the product in which AsH₂ goes to the Ge atom and H to the Si atom, and its other values are for a path on which AsH₂ goes to the Si atom and H to the Ge atom.", "r²SCAN+rVV10": -0.89, "CCSD(T) on a cluster": -0.88, "HSE06-D3(BJ)": -1.07, "rev-vdW-DF2": -0.77, "RPBE": -0.35, "ωB97M-V": -0.94}, {"member": "none", "note": "Its own record lists a doubt. Its reaction energy is for the product in which AsH₂ goes to the Ge atom and H to the Si atom, and its other values are for a path on which AsH₂ goes to the Si atom and H to the Ge atom.", "r²SCAN+rVV10": -1.08, "HSE06-D3(BJ)": -1.26, "rev-vdW-DF2": -0.91, "RPBE": -0.47}], "agreement": {"margin": 0.03, "all methods but CCSD(T) on a cluster and RPBE": {"on_each_member's_sign": {"agree": 2, "disagree": 0}, "on_each_pair's_order": {"agree": 1, "disagree": 0}}, "all methods": {"on_each_member's_sign": {"agree": 2, "disagree": 0}, "on_each_pair's_order": {"agree": 1, "disagree": 0}}, "HSE06-D3(BJ) against r²SCAN+rVV10": {"on_each_member's_sign": {"agree": 2, "disagree": 0}, "on_each_pair's_order": {"agree": 1, "disagree": 0}, "mean_difference": -0.18, "mean_absolute_difference_as_percent_of_the_mean_size": 18.3, "mean_absolute_difference_in_changes_between_members_as_percent_of_their_mean_size": 0.0}, "rev-vdW-DF2 against r²SCAN+rVV10": {"on_each_member's_sign": {"agree": 2, "disagree": 0}, "on_each_pair's_order": {"agree": 1, "disagree": 0}, "mean_difference": 0.145, "mean_absolute_difference_as_percent_of_the_mean_size": 14.7, "mean_absolute_difference_in_changes_between_members_as_percent_of_their_mean_size": 26.3}, "RPBE against r²SCAN+rVV10": {"on_each_member's_sign": {"agree": 2, "disagree": 0}, "on_each_pair's_order": {"agree": 1, "disagree": 0}, "mean_difference": 0.575, "mean_absolute_difference_as_percent_of_the_mean_size": 58.4, "mean_absolute_difference_in_changes_between_members_as_percent_of_their_mean_size": 36.8}}}, {"quantity": "the reaction energy, in eV", "methods_and_checks": [{"for": ["H"], "about": "Plane-wave PAW DFT on slabs in the DFT code, with no zero-point terms. A learned potential proposed the structures, r²SCAN+rVV10 converged them, and any other method is a single point on those. This sort of step missed our check against measurements. Against 3 measured activation energies of hydrides' and HCl's sticking on Si(001) and Ge(001), with zero-point terms added and the lowest of our mechanisms for each, r²SCAN+rVV10 was off by 0.33 eV on average (98% of their mean size), and too low in each. On the same structures the error was 0.26 eV (77%) in HSE06-D3(BJ), 0.21 eV (62%) in rev-vdW-DF2, 0.19 eV (57%) in RPBE. An apparent activation energy of sticking is only a rough measure of the saddle's energy from the gas. RPBE has no dispersion term, so can put a state that dispersion binds, as it does a large adsorbed molecule, far too high. The methods' agreement is therefore also counted without it. A value “on a cluster” is a hybrid's on the slab, corrected to the named method on a cluster that is cut from it, and so isn't independent of that hybrid's."}, {"for": ["none"], "about": "Plane-wave PAW DFT on slabs in the DFT code, with no zero-point terms. A learned potential proposed the structures, r²SCAN+rVV10 converged them, and any other method is a single point on those. This sort of step missed our check against measurements. Against 3 measured activation energies of hydrides' and HCl's sticking on Si(001) and Ge(001), with zero-point terms added and the lowest of our mechanisms for each, r²SCAN+rVV10 was off by 0.33 eV on average (98% of their mean size), and too low in each. On the same structures the error was 0.26 eV (77%) in HSE06-D3(BJ), 0.21 eV (62%) in rev-vdW-DF2, 0.19 eV (57%) in RPBE. An apparent activation energy of sticking is only a rough measure of the saddle's energy from the gas. RPBE has no dispersion term, so can put a state that dispersion binds, as it does a large adsorbed molecule, far too high. The methods' agreement is therefore also counted without it."}], "members": [{"member": "H", "note": "Its reaction energy is for the product in which AsH₂ goes to the Ge atom and H to the Si atom, and its other values are for a path on which AsH₂ goes to the Si atom and H to the Ge atom.", "r²SCAN+rVV10": -2.34, "HSE06-D3(BJ)": -2.43, "rev-vdW-DF2": -2.06, "RPBE": -1.68, "ωB97M-V": -2.44}, {"member": "none", "note": "Its own record lists a doubt. Its reaction energy is for the product in which AsH₂ goes to the Ge atom and H to the Si atom, and its other values are for a path on which AsH₂ goes to the Si atom and H to the Ge atom.", "r²SCAN+rVV10": -2.15, "HSE06-D3(BJ)": -2.21, "rev-vdW-DF2": -1.87, "RPBE": -1.49}], "agreement": {"margin": 0.03, "all methods but RPBE": {"on_each_member's_sign": {"agree": 2, "disagree": 0}, "on_each_pair's_order": {"agree": 1, "disagree": 0}}, "all methods": {"on_each_member's_sign": {"agree": 2, "disagree": 0}, "on_each_pair's_order": {"agree": 1, "disagree": 0}}, "HSE06-D3(BJ) against r²SCAN+rVV10": {"on_each_member's_sign": {"agree": 2, "disagree": 0}, "on_each_pair's_order": {"agree": 1, "disagree": 0}, "mean_difference": -0.075, "mean_absolute_difference_as_percent_of_the_mean_size": 3.3, "mean_absolute_difference_in_changes_between_members_as_percent_of_their_mean_size": 15.8}, "rev-vdW-DF2 against r²SCAN+rVV10": {"on_each_member's_sign": {"agree": 2, "disagree": 0}, "on_each_pair's_order": {"agree": 1, "disagree": 0}, "mean_difference": 0.28, "mean_absolute_difference_as_percent_of_the_mean_size": 12.5, "mean_absolute_difference_in_changes_between_members_as_percent_of_their_mean_size": 0.0}, "RPBE against r²SCAN+rVV10": {"on_each_member's_sign": {"agree": 2, "disagree": 0}, "on_each_pair's_order": {"agree": 1, "disagree": 0}, "mean_difference": 0.66, "mean_absolute_difference_as_percent_of_the_mean_size": 29.4, "mean_absolute_difference_in_changes_between_members_as_percent_of_their_mean_size": 0.0}}}]}